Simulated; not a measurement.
{"formula": "Ce2YbPdPt2Sn3", "space_group": "Amm2", "property": "electric field gradients and quadrupole couplings", "method": {"name": "r²SCAN", "program": "our DFT code", "known_error": "These runs use our DFT code's usual PAW data, as the ground state did."}, "notes": ["The gradients are for atoms at rest. Vzz is the tensor's principal value of largest size. A coupling is the size of eQVzz/h, for the isotope's tabulated quadrupole moment Q (Stone, IAEA, INDC(NDS)-0833, 2021). A site's number counts its element's sites in the structure's order.", "Spin–orbit coupling is left out, which can move the gradients at and beside Ce, Yb, Pt and Sn. In our tests it moved some heavy elements' by next to nothing, and Bi's in Bi₂Se₃ by over half.", "We haven't compared a gradient at Pt with measurement, so the known error doesn't cover it.", "The gradients are those of the magnetic state, whose order, uneven filling of the orbitals or slight distortion can give a site a gradient or an asymmetry that the structure's symmetry forbids. Where it makes a site's atoms differ, the largest is given. An NQR line leaves out the hyperfine field of that order, which would split it.", "The remaining notes are on the crystal's structure and ground state.", "r²SCAN leaves the 4f electron of trivalent Ce at the Fermi level, which can make an insulator a metal. A partly filled 4f shell has several states in r²SCAN, and a calculation can end in one that is up to 0.1 eV per atom above the lowest. r²SCAN binds trivalent Yb too weakly, by about 0.6 eV for each Yb atom beyond its usual error, and divalent YbCl₂ by 0.4, in our tests against measurement. It also puts Yb's filled 4f levels too high, which narrows the gap of a compound of divalent Yb or closes it.", "r²SCAN can give a metal moments that are too large, or that the real one lacks, and can choose the wrong order."], "caution": "Some of these results are doubtful; see the notes after them.", "structure": {"cell": {"a": 4.129, "b": 13.077, "c": 7.546}, "sites": [["Ce", "4d", 0, 0.2084, 0], ["Yb", "2a", 0, 0, 0.3792], ["Pd", "2a", 0, 0, 0.7913], ["Pt", "4e", 0.5, 0.1675, 0.2888], ["Sn", "2b", 0.5, 0, 0.0476], ["Sn", "4e", 0.5, 0.1231, 0.662]], "relaxed_in": "r²SCAN", "starting_structure": "a calculated one from the Open Quantum Materials Database"}, "values": {"sites": {"Ce": {"Vzz_1e21_V_per_m2": null}, "Yb": {"Vzz_1e21_V_per_m2": null}, "Pd": {"Vzz_1e21_V_per_m2": -1.26, "asymmetry": 0.75, "isotope": "105Pd", "quadrupole_coupling_size_MHz": 20.1, "highest_NQR_line_MHz": 5.55}, "Pt": {"Vzz_1e21_V_per_m2": 40.3, "asymmetry": 0.09, "Vzz_axis": "along a"}, "Sn1": {"Vzz_1e21_V_per_m2": 12.0, "asymmetry": 0.22}, "Sn2": {"Vzz_1e21_V_per_m2": 9.72, "asymmetry": 0.57}}}, "ground_state": {"method": "r²SCAN", "program": "our DFT code", "energy_above_hull_meV_per_atom": 0, "magnetic_order": "antiferromagnetic", "kind_of_order_is_decided_in_this_method": false}, "notes_on_the_results": {"notes": ["In 10²¹ V/m², Vzz comes out as −5.77 (asymmetry 0.51) at Ce and +2.57 (asymmetry 0.59) at Yb. That isn't given as a value, since the f shell may be partly filled, and this calculation can't be relied on for which of its orbitals are filled.", "By Löwdin's projections in our DFT code, Pt's d orbitals hold 9.01 electrons, and dxy + dx²−y² − (dxz + dyz)/2 − dz² is +0.01, with z along the axis of Vzz. These counts move charge from anions to cations, so they compare only between sites with like neighbours, and to about 0.03 electron. A positive imbalance makes Vzz more positive, but uneven p orbitals, which aren't counted, often outweigh it.", "The gradient at Pd and Pt is what is left of large parts that cancel. In our repeats of gradients over 0.3 × 10²¹ V/m² that passed our other checks, our DFT code's and VASP's sizes differed by over a quarter at 3 of 36 sites of Pd.", "At Pd, Sn1 and Sn2, a coarser mesh of k-points may change the gradient by up to a quarter, or by 0.04 × 10²¹ V/m² where it is small.", "The remaining notes are on the crystal's structure and ground state.", "The magnetic order is undecided, since the lowest states are too close to rank with confidence.", "Spin–orbit coupling takes the ground state's density of states at the Fermi level from 1.06 to 1.55 per eV per atom. So large a change may come from a sharp peak, and is then unreliable."]}, "run_times": {"this_property": ["Our DFT code, r²SCAN single point with electric field gradients (18 atoms, 480 k-points, spin-polarised): 20 min on 16 vCPUs (Intel Xeon).", "Our DFT code, r²SCAN single point with electric field gradients on a coarser k-mesh as a check (18 atoms, 240 k-points, spin-polarised): 8.7 min on 16 vCPUs (Intel Xeon).", "Our DFT code, r²SCAN single point (18 atoms, 240 k-points, spin-polarised): 20 min on 16 vCPUs (AMD EPYC).", "Together these used 13 vCPU-hours."]}}